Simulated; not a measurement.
{"formula": "C8H9BrN2O", "space_group": "P2_1", "property": "spin–orbit splittings at the band edges", "method": {"name": "r²SCAN with spin–orbit coupling", "program": "dft", "known_error": "In our tests on 11 semiconductors with no atom heavier than tellurium, r²SCAN's split-off energies were typically 5% under the measured ones (in Carrier and Wei, arXiv:cond-mat/0403409), while its gaps are usually too narrow, and its spin splittings have had only one test against measurement (Sakano et al., arXiv:1205.3005)."}, "notes": ["The bands, and so the gap, were made self-consistent with spin–orbit coupling, with no atom moved.", "Coordinates of k are in the reciprocal axes of the conventional cell.", "The remaining notes are on the crystal's structure and ground state.", "In a crystal of molecules, the gap in r²SCAN+rVV10 was typically 35 to 45% narrower than by G₀W₀ in our tests."], "values": {"r²SCAN_gap_without_the_coupling_eV": 3.89, "r²SCAN_gap_with_the_coupling_eV": 3.88, "valence_top_at": "near k = (0.5, 0.48, 0)", "conduction_bottom_at": "near k = (0.5, 0, −0.33)", "valence_spin_splitting_meV": 9, "valence_spin_splitting_coefficient_α_eV_Å": 0.17, "conduction_spin_splitting_meV": 0, "conduction_spin_splitting_coefficient_α_eV_Å": "under 0.05"}, "structure": {"cell": {"a": 5.91, "b": 4.808, "c": 14.716, "beta": 99}, "sites": [["C", "2a", 0.0544, 0, 0.3416], ["C", "2a", 0.0543, 0.6219, 0.7395], ["C", "2a", 0.0575, 0.3066, 0.6111], ["C", "2a", 0.0697, 0.3289, 0.2102], ["C", "2a", 0.1513, 0.2067, 0.1254], ["C", "2a", 0.279, 0.5443, 0.7734], ["C", "2a", 0.281, 0.2354, 0.6464], ["C", "2a", 0.3941, 0.3501, 0.7275], ["H", "2a", 0.0287, 0.7143, 0.4521], ["H", "2a", 0.0359, 1.0125, 0.8099], ["H", "2a", 0.2294, 0.0566, 0.3689], ["H", "2a", 0.2211, 0.4046, 0.2559], ["H", "2a", 0.201, 0.2937, 0.9419], ["H", "2a", 0.2322, 0.6001, 0.086], ["H", "2a", 0.3664, 0.6367, 0.8365], ["H", "2a", 0.4178, 0.1322, 0.0066], ["H", "2a", 0.4305, 0.7948, 0.2457], ["O", "2a", 0.1437, 0.9547, 0.1082], ["N", "2a", 0.2414, 0.3925, 0.0736], ["N", "2a", 0.3341, 0.3187, -0.0055], ["Br", "2a", 0.4338, 0.9759, 0.5795]], "relaxed_in": "r²SCAN+rVV10", "starting_structure": "a measured one from the Crystallography Open Database"}, "ground_state": {"method": "r²SCAN+rVV10", "program": "dft", "energy_above_hull_meV_per_atom": 267, "magnetic_order": "none"}, "notes_on_the_results": {"notes": ["Without the coupling, neither edge is a threefold level that lies clear of the other bands, so no split-off energy is given.", "Spins at the valence edge: the band's two branches lie 9.2 meV apart. The edge lies 0.027 Å⁻¹ from the zone-boundary point k = (0.5, 0.5, 0), where time reversal makes them meet, and 2.3 meV higher than the band there. Near that point they part by 2αk, with a linear coefficient α of 0.17 eV Å along [0 1 0] and next to nothing across it. The spins keep mostly to one axis, along [0 1 0]. Their component along it makes up 100% of their squared length, with each direction of k weighted by its splitting squared. Rashba's pattern makes up 0% of the spins' squared length, with the same weights.", "Spins at the conduction edge: the band's two branches lie within 1 meV of each other. Near the zone-boundary point k = (0.5, 0, −0.5) they have no splitting that is linear in k, or one with a coefficient under 0.05 eV Å.", "The remaining notes are on the crystal's structure and ground state.", "Its volume ends 7% smaller than in the measured structure from which it began. The calculation leaves out thermal and zero-point expansion."]}, "run_times": {"this_property": ["r²SCAN single point (42 atoms, 24 k-points): 15 s on 4 vCPUs (AMD EPYC).", "r²SCAN single point (42 atoms, 100 k-points): 15 s on 16 vCPUs (AMD EPYC).", "r²SCAN single point with band energies, 3 runs (42 atoms, 24 k-points): from 13 s (bands at 34 k-points) to 24 s (bands at 68 k-points) on 16 vCPUs (AMD EPYC), summing to 50 s.", "r²SCAN+SOC single point with band energies (42 atoms, 24 k-points, with a search for the band edges over many further k-points): 79 s on 16 vCPUs (AMD EPYC).", "Together these used 39 vCPU-minutes."]}}